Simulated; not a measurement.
{"material": "amorphous In₁₂Se₈₈", "family": "infrared chalcogenide glasses", "design": {"base": "Se", "second": "In", "second_percent": 12, "third": null, "third_percent": 0, "fourth": null, "fourth_percent": 0}, "nominal_atomic_percent": {"In": 12.0, "Se": 88.0}, "method": "One cell of this glass. A learned potential (a NEP) made a melt of about 100 atoms at 1400 K. The DFT code then cooled it on r²SCAN+rVV10's own forces, from 1200 to 300 K at 14 K/ps under 0.3 GPa, at Γ, with large-core PAW datasets, a cutoff of 300 eV, a smearing of 0.15 eV, steps of 10 fs and a loose convergence of the electrons. It then relaxed the atoms and the volume at 0 K, with its usual datasets. One cell's values scatter about the glass's. The load was chosen to bring six trial glasses near their measured densities when a learned potential cooled them. So fast a quench leaves more disorder than a real glass has, and the composition may really crystallise or unmix. The DFT code calculated the cells in r²SCAN+rVV10 at Γ, without spin. A cell counts as relaxed if no force is over 0.15 eV/Å. A learned potential proposes how the ions follow a strain or a field, and directions in which it slides are pinned. That can leave one cell's modulus a fifth too high. The moduli are Voigt's averages, an upper bound. Neighbours are counted within 0.4 Å of the sum of their covalent radii but not across four-membered rings, and their means are over the atoms. The mean bond length averages each kind of bond's median. The formation energy is from the elements' crystals, in the same build and at the same cutoff but on their own k-meshes, with no correction. The electrons' responses are plain r²SCAN's. ε∞ and the Born charges are by perturbation theory, on a shifted 2×2×2 mesh. The spectrum is the DFT code's, of independent electrons on a 2×2×2 mesh, with the empty bands raised by HSE06's shift. Tauc's line is fitted where α is 100,000 to 400,000 per cm. The index is at 1550 nm, from that spectrum alone. The index leaves out the defects' absorption, below the Tauc gap or under 0.25 eV in r²SCAN. From that cut up to the foot of the range of Tauc's fit, or to 0.2 eV above the cut if that is higher, ε₂ is capped by a curve of Tauc's form, (1 − cut/E)², which is scaled to meet the spectrum there, so that ε₂ falls to zero with no step. That shape is a choice. The cut, and the share of ε₂ that the cap keeps, are the whole glass's. A nearly gapless cell's index can be a fifth from the others'.", "check_against_measurements": "None of these values has been checked against measurements.", "atoms_in_the_cell": {"In": 12, "Se": 88}, "density_g_per_cm3": 4.425, "youngs_modulus_gpa": null, "mean_coordination": 2.36, "mean_bond_length_angstrom": 2.467, "formation_energy_ev_per_atom": -0.097, "static_dielectric_constant": 10.494, "refractive_index": 2.613, "tauc_gap_ev": 1.511, "bulk_modulus_gpa": null, "shear_modulus_gpa": null, "electronic_dielectric_constant": 6.963, "hse06_gap_between_levels_at_gamma_ev": 1.741, "failures": [], "structure_relaxed_by_dft": {"cubic_cell_side_angstrom": 14.62, "positions_angstrom": {"In": [[11.671, 11.769, 2.847], [2.685, 0.312, 5.151], [10.681, 14.52, 6.026], [3.715, 5.652, 10.76], [0.112, 9.967, 4.008], [4.753, 4.23, 6.989], [10.871, 3.23, 4.657], [7.364, 3.732, 4.329], [5.647, 7.009, 2.164], [14.132, 13.085, 6.312], [9.26, 5.404, 1.971], [10.742, 10.888, 6.292]], "Se": [[1.791, 1.17, 2.896], [1.954, 6.011, 5.15], [12.294, 9.64, 14.054], [10.194, 6.35, 6.085], [4.435, 7.956, 13.697], [7.629, 6.35, 3.8], [8.107, 11.457, 8.44], [13.393, 9.844, 8.337], [12.43, 9.131, 5.26], [1.024, 1.725, 10.264], [2.33, 6.914, 7.256], [4.456, 1.08, 8.731], [13.814, 9.705, 12.327], [5.226, 2.501, 3.49], [3.993, 8.754, 3.158], [1.488, 12.644, 12.799], [6.299, 10.812, 1.588], [1.647, 8.029, 0.897], [2.247, 5.859, 1.589], [6.727, 8.292, 13.21], [11.473, 5.319, 7.788], [10.331, 9.648, 10.789], [10.931, 1.982, 9.485], [7.155, 5.939, 9.369], [4.845, 1.577, 6.4], [8.446, 12.928, 11.683], [6.163, 1.451, 0.079], [12.183, 1.435, 1.533], [1.909, 9.743, 5.865], [1.363, 1.991, 12.566], [4.727, 11.222, 9.997], [9.201, 2.862, 2.651], [11.408, 0.037, 10.688], [4.058, 12.817, 4.539], [2.433, 11.358, 1.503], [10.317, 0.005, 1.356], [14.088, 12.517, 3.758], [4.46, 11.594, 7.786], [6.392, 0.765, 2.35], [7.467, 8.694, 0.82], [14.217, 8.473, 1.972], [0.947, 12.869, 0.485], [4.839, 3.445, 11.526], [4.105, 5.233, 4.561], [7.018, 10.791, 3.719], [8.436, 0.897, 6.814], [5.849, 2.912, 9.475], [9.784, 12.547, 4.496], [5.339, 12.707, 13.386], [10.107, 10.023, 13.037], [12.53, 1.4, 5.155], [3.237, 9.8, 12.895], [13.627, 6.194, 7.521], [12.31, 3.535, 10.611], [2.61, 4.805, 8.4], [9.942, 14.576, 12.503], [10.908, 7.355, 10.523], [4.073, 12.969, 2.202], [11.156, 6.461, 0.642], [2.257, 8.784, 10.95], [7.542, 4.982, 14.334], [6.574, 6.095, 7.12], [12.459, 2.16, 13.923], [0.747, 4.448, 0.491], [14.19, 0.674, 13.291], [8.013, 2.57, 13.985], [0.825, 10.913, 7.592], [10.804, 5.135, 13.356], [5.319, 5.012, 0.501], [7.045, 14.093, 10.284], [11.557, 5.706, 4.252], [13.962, 7.789, 9.235], [5.441, 9.253, 4.891], [9.357, 6.204, 11.824], [5.574, 7.422, 10.306], [11.285, 12.638, 0.503], [1.571, 6.692, 11.768], [11.929, 12.829, 7.701], [14.107, 11.979, 11.785], [1.134, 0.187, 7.185], [8.975, 9.461, 7.45], [8.86, 3.236, 6.539], [4.812, 13.43, 11.366], [14.41, 3.594, 9.56], [0.931, 3.153, 3.894], [6.643, 12.325, 6.891], [13.99, 3.893, 2.362], [11.331, 9.187, 3.135]]}}, "notes_on_the_results": {"why_null": "Values of youngs_modulus_gpa, bulk_modulus_gpa and shear_modulus_gpa that aren't known to be sound are left out."}, "run_times": ["melt and quench on a learned NEP in LAMMPS, and an anneal on PET-MAD-S 1.6, of which only 4 hot melts are used here, 6 runs (100 atoms): 1,015 to 1,211 s each on 4 vCPUs (AMD EPYC).", "r²SCAN+rVV10 dynamics in the DFT code, for one of a quench's four stages, 16 runs (100 atoms): 167 to 252 s each on one H100.", "r²SCAN+rVV10 relaxation, 4 runs (100 atoms): 157 to 282 s each on 8 vCPUs (AMD EPYC, Intel Xeon).", "r²SCAN optical spectrum and HSE06 levels in the DFT code, 4 runs (100 atoms): 115 to 415 s each on 16 vCPUs (AMD EPYC, Intel Xeon).", "r²SCAN+rVV10 elastic constants in the DFT code, with the ions' moves proposed by the learned potential PET-MAD-S 1.6, 4 runs (100 atoms): 204 to 325 s each on 16 vCPUs (AMD EPYC, Intel Xeon).", "r²SCAN response to a field in the DFT code, 3 runs (100 atoms): 20 to 25 s each on one H100.", "r²SCAN+rVV10 force constants in the DFT code, along moves proposed by the learned potential PET-MAD-S 1.6, 3 runs (100 atoms): 130 to 229 s each on 16 vCPUs (AMD EPYC, Intel Xeon)."]}